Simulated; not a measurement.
{"formula": "BaSi2TeO8", "space_group": "C2/m", "property": "refractive index and optical absorption", "method": {"name": "r²SCAN by independent particles, moved to HSE06's gap, without excitons, local fields, phonons or spin–orbit coupling", "program": "dft", "known_error": "In our tests on 54 crystals with direct gaps over 1.2 eV, it missed the refractive index measured below the gap by 3% on average, while Abbe numbers were about a quarter too high, and absorption near the edge was often only half the measured."}, "notes": ["If p, d or f levels of Te form a band edge, spin–orbit coupling mixes them, which can brighten a weak or forbidden transition, though not one that parity forbids, and can shrink the spread between polarisations.", "Coordinates of k are in the reciprocal axes of the conventional cell.", "The remaining notes are on the crystal's structure and ground state.", "The gap in r²SCAN is typically 20 to 30% too narrow, by our tests."], "structure": {"cell": {"a": 8.085, "b": 5.261, "c": 7.992, "beta": 93.94}, "sites": [["Ba", "2a", 0, 0, 0], ["Si", "4i", 0.3669, 0, 0.7025], ["Te", "2c", 0, 0, 0.5], ["O", "4i", 0.2318, 0, 0.5405], ["O", "4i", 0.3119, 0, 0.8867], ["O", "8j", 0.0153, 0.2472, 0.3259]], "relaxed_in": "r²SCAN", "starting_structure": "a calculated one from the Alexandria database"}, "values": {"refractive_index_at_long_wavelengths": 1.7, "electronic_permittivity": 2.9, "refractive_index_at_589_nm": 1.72, "refractive_index_at_589_nm_by_polarisation": {"at 28° from a": 1.7, "along b": 1.7, "at 24° from c": 1.77}, "birefringence_at_long_wavelengths": 0.064, "birefringence_at_589_nm": 0.073, "abbe_number": 47, "onset_of_direct_absorption_at_1_per_μm_eV": 4.76, "onset_above_band_gap_eV": 0.28, "onset_of_direct_absorption_at_10_per_μm_eV": 5.41, "direct_absorption_at_589_nm_per_μm": 0, "efficiency_of_an_ideal_solar_cell_0.5_μm_thick_by_direct_absorption_percent": 0.0}, "ground_state": {"method": "r²SCAN", "program": "dft", "energy_above_hull_meV_per_atom": 68, "magnetic_order": "none"}, "notes_on_the_results": {"notes": ["Every transition is moved up by 1.11 eV, which makes the least direct gap 4.65 eV, as in HSE06. The band gap in HSE06 is 4.48 eV, and without phonons nothing is absorbed between the two.", "The transition across r²SCAN's least direct gap, at the zone-boundary point k = (1, 0, 0), is forbidden or nearly so: its Kane energy 2|p|²/m is under 0.01 eV. No transition at that point up to 3.0 eV higher has a mean Kane energy of 1 eV.", "Some polarisation reaches 1 per μm at 4.69 eV, and at 5.13 eV all of them do, a spread of 0.44 eV. The first polarisation lies along b and the last at 40° from a, 90° apart.", "Up to 12 eV, the mean ε₂, smoothed by 0.1 eV, has peaks of 0.95 at 5.7 eV, 1.3 at 6.6 eV and 2.8 at 11.4 eV.", "The onsets share the error of HSE06's gap. In our tests on crystals other than halides to which it gave 4 to 6 eV, HSE06 missed 14 measured band gaps by 0.4 eV on average, nearly always too narrow, and 28 edges of absorption by as much, either way."]}, "run_times": {"this_property": ["HSE06 single point with band energies (12 atoms, 36 k-points, bands at 4 k-points): 13 s on 16 vCPUs (AMD EPYC).", "r²SCAN single point with independent-particle optics (12 atoms, 96 k-points, 24-point k-mesh for the optics, 83 bands, k·p interpolation between the k-points): 32 s on 4 vCPUs (AMD EPYC).", "r²SCAN single point with independent-particle optics (12 atoms, 96 k-points, 1 k-point for the optics, 27 empty bands): 15 s on 4 vCPUs (AMD EPYC).", "Together these used 6.6 vCPU-minutes."]}}